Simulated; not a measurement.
{"formula": "SrScAu2Ga2", "space_group": "P-3m1", "property": "electric field gradients and quadrupole couplings", "method": {"name": "r²SCAN", "program": "dft", "known_error": "These runs use's own PAW data, which differ from the ground state's."}, "notes": ["The gradients are for atoms at rest. Vzz is the tensor's principal value of largest size. A coupling is the size of eQVzz/h, for the isotope's tabulated quadrupole moment Q (Stone, IAEA, INDC(NDS)-0833, 2021).", "Spin–orbit coupling is left out, which can move the gradients at and beside Au. In our tests it moved some heavy elements' by next to nothing, and Bi's in Bi₂Se₃ by over half."], "caution": "Some of these results are doubtful; see the notes after them.", "values": {"sites": {"Sr": {"Vzz_1e21_V_per_m2": -4.18, "asymmetry": 0.0, "isotope": "87Sr", "quadrupole_coupling_size_MHz": 30.8, "highest_NQR_line_MHz": 5.14}, "Sc": {"Vzz_1e21_V_per_m2": 1.54, "asymmetry": 0.0, "isotope": "45Sc", "quadrupole_coupling_size_MHz": 8.17, "highest_NQR_line_MHz": 1.75}, "Au": {"Vzz_1e21_V_per_m2": 29.7, "asymmetry": 0.0, "Vzz_axis": "along c (towards a neighbouring Ga)", "isotope": "197Au", "quadrupole_coupling_size_MHz": 393, "highest_NQR_line_MHz": 196}, "Ga": {"Vzz_1e21_V_per_m2": 11.5, "asymmetry": 0.0, "isotope": "69Ga", "quadrupole_coupling_size_MHz": 47.4, "highest_NQR_line_MHz": 23.7}}}, "structure": {"cell": {"a": 4.494, "c": 7.421}, "sites": [["Sr", "1a", 0, 0, 0], ["Sc", "1b", 0, 0, 0.5], ["Au", "2d", "1/3", "2/3", 0.3091], ["Ga", "2d", "1/3", "2/3", 0.6944]], "relaxed_in": "r²SCAN", "starting_structure": "a calculated one from the Alexandria database"}, "ground_state": {"method": "r²SCAN", "program": "dft", "energy_above_hull_meV_per_atom": 0, "magnetic_order": "none"}, "notes_on_the_results": {"notes": ["By Löwdin's projections in the DFT code, Au's d orbitals hold 9.54 electrons, and dxy + dx²−y² − (dxz + dyz)/2 − dz² is −0.05, with z along the axis of Vzz. These counts move charge from anions to cations, so they compare only between sites with like neighbours, and to about 0.03 electron. A positive imbalance makes Vzz more positive, but uneven p orbitals, which aren't counted, often outweigh it.", "The gradient at Au is less sure than the known error says. Those of linear gold(I) were 11 to 38% too small, and those of square-planar gold(III) up to 1.9 mm/s off, most of all where the measured one is near zero.", "At Sr, Sc and Ga, a coarser mesh of k-points may change the gradient by up to a quarter, or by 0.04 × 10²¹ V/m² where it is small."]}, "run_times": {"this_property": ["r²SCAN single point with electric field gradients (6 atoms, 3,564 k-points): 2.6 min on 4 vCPUs (Intel Xeon).", "r²SCAN single point with electric field gradients on a coarser k-mesh as a check (6 atoms, 1,728 k-points): 41 s on 4 vCPUs (Intel Xeon).", "r²SCAN single point (6 atoms, 847 k-points): 16 s on 4 vCPUs (AMD EPYC).", "Together these used 14 vCPU-minutes."]}}